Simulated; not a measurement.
{"layers_of": "Cp", "formula": "C5H5", "series": "Only the coverage changes.", "abbreviations": {"Cp": "cyclopentadienyl, C5H5"}, "face": "Ru(0001)", "about": "Part of a network of reactions for the thermal atomic layer deposition of Ru on itself. The slab was cut from the crystal at rev-vdW-DF2's lattice (a = 2.711, c = 4.276 Å), and is 6.4 Å thick, with its lowest 50% of atoms held. In rev-vdW-DF2's tests of this slab with Cl, CO and an adatom, a finer k-mesh than the energies' moved an energy of adsorption by up to 0.01 eV (0.5%), a wider cell (where the site was the same) by 0.01 eV (0.6%), and more held layers by 0.07 eV (3.3%), where the percentages are of those energies' mean size.", "method": "Plane-wave PAW DFT in our DFT code. rev-vdW-DF2 made the structures and vibrations, from starts that learned potentials proposed, and r²SCAN+rVV10, optB88-vdW and RPBE are single points on those structures. optB88-vdW is close kin to rev-vdW-DF2, so their agreement shows little. RPBE has no dispersion, so it binds large fragments too weakly, to the slab and to each other. A star marks what is adsorbed. Energies are electronic, with no zero-point energy unless they say so. PET-MAD ran with D3 dispersion. The slab is Ru100, with its lowest 50 atoms held, in a cell of 1.59 nm² by 25 Å, with a dipole correction. Its k-mesh is 2×2 shifted for structures and 3×3 shifted for energies, which are extrapolated from a Gaussian smearing of 0.2 eV. Each energy had a search for lower electronic states. rev-vdW-DF2's also tested for a magnet, and the other methods have spin only where it found one. Each layer is the lowest that was found with every copy whole and touching the slab, and with no atom of the slab over about 1.8 Å from its site. It has to repeat with the cell, so an order that doesn't fit is missed. Copies may not come within bonding distance, of about 1.25 single bonds, except by metal, Si or B atoms, or as bare P. Nothing here tests a layer against breaking up, or against a compound of the film. The cell holds only a few copies, and some counts can't pack evenly in it. So where the binding jumps, and by how much, depends on the cell as well as on the ligand. ", "known_errors": ["Against 9 binding energies of H, O and small molecules on Ru, Rh and Ir, derived from measurements, the mean absolute error was 0.33 eV (29% of the mean size) in rev-vdW-DF2, 0.49 (43%) in r²SCAN+rVV10, 0.33 (29%) in optB88-vdW and 0.29 (25%) in RPBE. In rev-vdW-DF2, all of them were too strong. RPBE's error is mostly that of NH₃ and two alkanes, which it binds too weakly or not at all. In rev-vdW-DF2, 7 differences between them of over 0.2 eV (0.61 on average) were 25% off, and 100% had the right sign. So rev-vdW-DF2 missed our pass mark (0.2 eV and 25%, with differences under 50% off and 85% right in sign). Trends between faces are barely tested. No measured case had a halogen, a precursor or a large ligand, or was on Mo or a compound.", "Against the 7 densest layers seen in vacuum on Ru and Rh, the mean absolute error was 0.10 of a layer (17% of the mean size) in rev-vdW-DF2, 0.14 (23%) in r²SCAN+rVV10, 0.10 (17%) in optB88-vdW and 0.08 (14%) in RPBE. Ours end where one more molecule binds by under 30 kT, partly at assumed temperatures, and Cl's and Br's were 56% and 31% too dense in rev-vdW-DF2, though slow sticking may limit the measured ones. Against 2 measured falls of binding with coverage on Ru, the mean absolute error was 0.18 eV (41% of the mean size) in rev-vdW-DF2, 0.15 (34%) in r²SCAN+rVV10, 0.18 (40%) in optB88-vdW and 0.07 (16%) in RPBE. So rev-vdW-DF2 met our pass mark (20% in the layers, and 0.2 eV and 50% in the falls). No measured case was of a large ligand, or on Mo or a compound.", "For 42 random fragments and faces, a search twice as long from another seed differed by 0.010 eV a copy on average over 216 counts (4% of their mean change with coverage), and 0.24 at worst, where no atom of the slab had moved by over 0.8 Å. Where one had, it was 0.037 eV a copy on average over 69 counts (11% of their mean change with coverage), and 0.23 at worst.", "In 54 random cases with no spin in the narrower cells, VASP's r²SCAN+rVV10 gave the changes in a copy's mean energy with coverage within 0.011 eV of this program's on average (2.4% of their mean size), and 0.05 eV at worst."], "search": "At each count the learned potential PET-MAD began 64 to 96 relaxations, of ordered and random arrangements and of changes to the lowest. Another learned potential also ranked the lowest, with short anneals. DFT relaxed up to 4 of each count, and a lower one may exist.", "reaction": "5 CH4(g) → (Cp)* + 7.5 H2(g)", "how_to_read": "A further copy's energy is the mean for those added since the row before. Structures have z from the clean slab's highest atom, and leave out H. Distances between copies leave out H.", "clean_face_in_rev-vdW-DF2": {"sides_Å": [[13.55, 0.0], [-6.78, 11.74]], "repeats_of_its_smallest_cell": 25, "work_function_eV": 5.29, "highest_atoms_Å": "Ru 0.00 1.57 -2.07; Ru -1.36 3.91 -2.07; Ru -2.71 6.26 -2.07; Ru -4.07 8.61 -2.07; Ru -5.42 10.96 -2.07; Ru 2.71 1.57 -2.07; Ru 1.35 3.91 -2.07; Ru 0.00 6.26 -2.07; Ru -1.36 8.61 -2.07; Ru -2.71 10.96 -2.07; Ru 5.42 1.57 -2.07; Ru 4.06 3.91 -2.07; Ru 2.71 6.26 -2.07; Ru 1.35 8.61 -2.07; Ru 0.00 10.96 -2.07; Ru 8.13 1.57 -2.07; Ru 6.78 3.91 -2.07; Ru 5.42 6.26 -2.07; Ru 4.06 8.61 -2.07; Ru 2.71 10.96 -2.07; Ru 10.84 1.57 -2.07; Ru 9.49 3.91 -2.07; Ru 8.13 6.26 -2.07; Ru 6.77 8.61 -2.07; Ru 5.42 10.96 -2.07; Ru 1.35 0.78 0.00; Ru 0.00 3.13 0.00; Ru -1.36 5.48 0.00; Ru -2.71 7.83 0.00; Ru -4.07 10.17 0.00; Ru 4.06 0.78 0.00; Ru 2.71 3.13 0.00; Ru 1.35 5.48 0.00; Ru 0.00 7.83 0.00; Ru -1.36 10.17 0.00; Ru 6.78 0.78 0.00; Ru 5.42 3.13 0.00; Ru 4.06 5.48 0.00; Ru 2.71 7.83 0.00; Ru 1.35 10.17 0.00; Ru 9.49 0.78 0.00; Ru 8.13 3.13 0.00; Ru 6.78 5.48 0.00; Ru 5.42 7.83 0.00; Ru 4.06 10.17 0.00; Ru 12.20 0.78 0.00; Ru 10.84 3.13 0.00; Ru 9.49 5.48 0.00; Ru 8.13 7.83 0.00; Ru 6.78 10.17 0.00"}, "layers": [{"copies": 1, "per_nm²": 0.6, "each_further_copy_eV": {"rev-vdW-DF2": 3.54, "r²SCAN+rVV10": 4.01, "optB88-vdW": 3.67, "RPBE": 5.51, "range": "1.97 eV, 47% of their mean size (0.47 eV without RPBE)", "signs": "agree"}, "in_rev-vdW-DF2": {"copies_by_their_bonds": {"C to 1 Ru (×4); C to 2 Ru": 1}, "bonds_to_the_slab_Å": {"C–Ru": "2.18 to 2.53"}, "mean_bader_charge_e": -0.31, "work_function_eV": 4.74, "largest_move_of_a_slab_atom_Å": 0.09, "structure_Å": "C 4.85 1.15 2.19; C 4.14 -0.10 2.19; C 5.12 -1.20 2.15; C 6.43 -0.58 2.12; C 6.30 0.86 2.15"}}, {"copies": 2, "per_nm²": 1.3, "each_further_copy_eV": {"rev-vdW-DF2": 3.61, "r²SCAN+rVV10": 4.09, "optB88-vdW": 3.73, "RPBE": 5.65, "range": "2.04 eV, 48% of their mean size (0.48 eV without RPBE)", "signs": "agree"}, "mean_of_all_copies_eV": {"rev-vdW-DF2": 3.57, "r²SCAN+rVV10": 4.05, "optB88-vdW": 3.7, "RPBE": 5.58}, "in_rev-vdW-DF2": {"copies_by_their_bonds": {"C to 1 Ru (×5)": 2}, "bonds_to_the_slab_Å": {"C–Ru": "2.16 to 2.45"}, "to_the_nearest_other_copy_Å": "3.55", "mean_bader_charge_e": -0.36, "work_function_eV": 4.33, "largest_move_of_a_slab_atom_Å": 0.09, "structure_Å": "C 9.91 -0.69 2.11; C 9.96 0.77 2.13; C 11.38 1.13 2.18; C 12.17 -0.07 2.19; C 11.25 -1.22 2.16; C 4.99 0.43 2.19; C 6.41 0.84 2.12; C 6.42 2.29 2.11; C 5.06 2.79 2.17; C 4.18 1.61 2.22"}}, {"copies": 3, "per_nm²": 1.9, "each_further_copy_eV": {"rev-vdW-DF2": 3.8, "r²SCAN+rVV10": 4.3, "optB88-vdW": 3.91, "RPBE": 5.79, "range": "1.99 eV, 45% of their mean size (0.50 eV without RPBE)", "signs": "agree"}, "mean_of_all_copies_eV": {"rev-vdW-DF2": 3.65, "r²SCAN+rVV10": 4.14, "optB88-vdW": 3.77, "RPBE": 5.65}, "in_rev-vdW-DF2": {"copies_by_their_bonds": {"C to 1 Ru (×5)": 3}, "bonds_to_the_slab_Å": {"C–Ru": "2.15 to 2.43"}, "to_the_nearest_other_copy_Å": "3.58 to 4.05", "mean_bader_charge_e": -0.41, "work_function_eV": 3.97, "largest_move_of_a_slab_atom_Å": 0.1, "structure_Å": "C 6.56 6.66 2.14; C 5.36 7.48 2.13; C 4.22 6.56 2.16; C 4.71 5.21 2.20; C 6.19 5.27 2.19; C 4.79 1.16 2.19; C 4.17 -0.14 2.18; C 5.22 -1.17 2.13; C 6.49 -0.46 2.09; C 6.26 0.97 2.15; C 12.15 1.46 2.20; C 11.18 0.40 2.15; C 9.83 0.98 2.12; C 10.02 2.44 2.15; C 11.42 2.74 2.20"}}, {"copies": 4, "per_nm²": 2.5, "each_further_copy_eV": {"rev-vdW-DF2": 3.99, "optB88-vdW": 4.11, "RPBE": 6.25, "signs": "agree"}, "mean_of_all_copies_eV": {"rev-vdW-DF2": 3.74, "r²SCAN+rVV10": 4.23, "optB88-vdW": 3.85, "RPBE": 5.8}, "in_rev-vdW-DF2": {"copies_by_their_bonds": {"C to 1 Ru (×5)": 4}, "bonds_to_the_slab_Å": {"C–Ru": "2.16 to 2.48"}, "to_the_nearest_other_copy_Å": "3.41 to 3.50", "mean_bader_charge_e": -0.45, "work_function_eV": 3.75, "largest_move_of_a_slab_atom_Å": 0.1, "structure_Å": "C 6.69 6.48 2.19; C 5.63 7.50 2.15; C 4.37 6.78 2.12; C 4.61 5.35 2.16; C 6.08 5.18 2.21; C 5.00 1.17 2.13; C 4.00 0.14 2.18; C 4.70 -1.16 2.18; C 6.11 -0.90 2.14; C 6.34 0.56 2.11; C 11.28 0.25 2.18; C 9.84 0.53 2.14; C 9.69 1.97 2.10; C 11.01 2.60 2.13; C 11.99 1.50 2.20; C 0.65 7.23 2.20; C 1.08 5.81 2.14; C -0.14 5.02 2.10; C -1.30 5.89 2.15; C -0.78 7.27 2.19"}}, {"copies": 5, "per_nm²": 3.1, "each_further_copy_eV": {"rev-vdW-DF2": 5.15, "r²SCAN+rVV10": 5.59, "optB88-vdW": 5.36, "RPBE": 7.89, "range": "2.74 eV, 46% of their mean size (0.44 eV without RPBE)", "signs": "agree"}, "mean_of_all_copies_eV": {"rev-vdW-DF2": 4.02, "optB88-vdW": 4.15, "RPBE": 6.22}, "in_rev-vdW-DF2": {"copies_by_their_bonds": {"C to 1 Ru (×5)": 4, "C to 1 Ru (×4); C to 2 Ru": 1}, "bonds_to_the_slab_Å": {"C–Ru": "2.14 to 2.53"}, "to_the_nearest_other_copy_Å": "2.89 to 3.18", "mean_bader_charge_e": -0.48, "work_function_eV": 3.62, "largest_move_of_a_slab_atom_Å": 0.11, "structure_Å": "C 4.67 8.49 2.16; C 4.43 9.94 2.10; C 5.75 10.57 2.08; C 6.77 9.56 2.15; C 6.09 8.25 2.18; C 3.07 0.04 2.05; C 1.70 0.54 2.13; C 1.78 1.96 2.20; C 3.14 2.39 2.17; C 3.97 1.16 2.13; C -2.41 3.23 2.11; C -2.56 4.67 2.03; C -1.26 5.30 2.12; C -0.27 4.23 2.17; C -0.97 2.96 2.16; C 6.08 4.93 2.13; C 5.81 3.49 2.10; C 7.10 2.81 2.12; C 8.13 3.80 2.18; C 7.49 5.13 2.18; C 0.65 10.48 2.18; C 1.34 9.22 2.15; C 0.35 8.14 2.11; C -0.96 8.76 2.07; C -0.80 10.21 2.13"}}, {"copies": 6, "per_nm²": 3.8, "each_further_copy_eV": {"rev-vdW-DF2": 6.88, "r²SCAN+rVV10": 7.54, "optB88-vdW": 6.75, "RPBE": 8.68, "range": "1.93 eV, 26% of their mean size (0.79 eV without RPBE)", "signs": "agree"}, "mean_of_all_copies_eV": {"r²SCAN+rVV10": 5.0, "optB88-vdW": 4.59, "RPBE": 6.63}, "in_rev-vdW-DF2": {"copies_by_their_bonds": {"C to 1 Ru (×5)": 4, "C to 2 Ru; H to 1 Ru": 1, "C to 1 Ru; C to 2 Ru; H to 1 Ru (×2)": 1}, "bonds_to_the_slab_Å": {"C–Ru": "2.15 to 2.53", "H–Ru": "1.88 to 1.92"}, "to_the_nearest_other_copy_Å": "2.99 to 3.16", "mean_bader_charge_e": -0.43, "work_function_eV": 3.79, "largest_move_of_a_slab_atom_Å": 0.08, "structure_Å": "C 7.83 2.48 2.86; C 8.89 2.12 1.92; C 10.12 2.68 2.51; C 9.79 3.33 3.69; C 8.38 3.21 3.90; C 10.32 6.06 2.12; C 8.91 5.86 2.15; C 8.26 7.18 2.15; C 9.30 8.17 2.11; C 10.59 7.50 2.10; C 4.76 10.11 2.15; C 6.22 9.88 2.20; C 6.88 11.15 2.17; C 5.86 12.20 2.15; C 4.58 11.54 2.15; C 2.43 3.63 2.13; C 1.92 5.02 2.16; C 0.49 4.96 2.14; C 0.07 3.56 2.13; C 1.28 2.76 2.11; C -0.05 10.82 2.15; C -0.93 9.69 2.17; C -0.09 8.46 2.11; C 1.29 8.92 2.06; C 1.33 10.36 2.15; C 4.41 5.62 4.01; C 4.33 6.89 3.38; C 5.00 6.80 2.14; C 5.50 5.43 1.99; C 5.12 4.74 3.20"}}, {"copies": 7, "per_nm²": 4.4, "each_further_copy_eV": {"rev-vdW-DF2": 6.11, "r²SCAN+rVV10": 6.65, "optB88-vdW": 6.04, "RPBE": 8.2, "range": "2.16 eV, 32% of their mean size (0.61 eV without RPBE)", "signs": "agree"}, "mean_of_all_copies_eV": {"rev-vdW-DF2": 4.73, "r²SCAN+rVV10": 5.24, "optB88-vdW": 4.79, "RPBE": 6.85}, "in_rev-vdW-DF2": {"copies_by_their_bonds": {"C to 1 Ru (×5)": 4, "C to 1 Ru": 1, "C to 2 Ru; H to 1 Ru": 1, "C to 1 Ru; H to 1 Ru": 1}, "bonds_to_the_slab_Å": {"C–Ru": "2.12 to 2.50", "H–Ru": "1.86 to 1.93"}, "to_the_nearest_other_copy_Å": "3.02 to 3.17", "mean_bader_charge_e": -0.42, "work_function_eV": 4.04, "largest_move_of_a_slab_atom_Å": 0.08, "structure_Å": "C 9.45 8.78 1.96; C 9.03 10.16 2.11; C 7.55 10.15 2.16; C 7.15 8.77 2.11; C 8.31 7.91 2.06; C 3.43 6.28 4.16; C 3.77 7.06 3.07; C 2.58 7.40 2.32; C 1.49 6.78 3.07; C 2.01 6.11 4.16; C 9.81 0.17 3.76; C 10.36 -1.14 3.71; C 11.16 -1.24 2.57; C 11.17 0.05 1.88; C 10.25 0.89 2.65; C 5.56 4.32 2.16; C 6.19 3.04 2.19; C 7.65 3.25 2.11; C 7.86 4.68 2.01; C 6.58 5.36 2.09; C -3.16 5.41 4.18; C -3.14 4.07 3.71; C -2.40 4.04 2.52; C -1.98 5.39 2.21; C -2.45 6.22 3.28; C 0.32 11.84 2.12; C 0.96 10.52 2.07; C -0.10 9.54 2.02; C -1.37 10.21 2.12; C -1.11 11.63 2.10; C 0.38 2.29 2.18; C 0.76 3.66 2.14; C 2.22 3.73 2.08; C 2.73 2.38 2.10; C 1.58 1.45 2.12"}}], "denser_layers": "With 8 copies PET-MAD's relaxations left no such layer: two copies came within bonding distance (48 starts); a copy rose out of contact with the slab (15 starts); a copy broke up (1 start). DFT didn't try that count. So the last row is where the search ended, and a real layer may saturate before or after it.", "unevenness": "In rev-vdW-DF2 these counts lie above patches of a thinner and a denser layer: 6 (0.39 eV a cell). Either the copies gather into islands, or the cell or the search missed a lower arrangement.", "whether_the_methods_agree_on_further_copies": {"margin_eV": 0.05, "on_each_member's_sign": {"agree": 7, "disagree": 0}, "on_each_pair's_order": {"agree": 21, "disagree": 0}}, "run_times": ["a search for a fragment's layers with the learned potential PET-MAD (180 atoms): 3,117 s on 16 vCPUs (AMD EPYC).", "anneals by molecular dynamics, and relaxations with a learned potential, and not DFT, 7 runs (110 to 170 atoms): 104 to 144 s each on one shared H100.", "relaxations with a learned potential, and not DFT, 7 runs (110 to 170 atoms): 1 to 4 s each on one shared H100.", "rev-vdW-DF2 relaxation of a slab in our DFT code, 29 runs (100 to 170 atoms): 82 to 1,379 s each on 16 vCPUs (AMD EPYC).", "rev-vdW-DF2 single point on a slab in our DFT code, with a search for lower electronic states, 9 runs (100 to 170 atoms): 47 to 1,116 s each on 16 vCPUs (AMD EPYC).", "r²SCAN+rVV10 single point on a slab in our DFT code, with a search for lower electronic states, 8 runs (100 to 170 atoms): 266 to 556 s each on 16 vCPUs (AMD EPYC, Intel Xeon).", "optB88-vdW single point on a slab in our DFT code, with a search for lower electronic states, 8 runs (100 to 170 atoms): 78 to 157 s each on 16 vCPUs (AMD EPYC).", "RPBE single point on a slab in our DFT code, with a search for lower electronic states, 8 runs (100 to 170 atoms): 54 to 114 s each on 16 vCPUs (AMD EPYC)."]}